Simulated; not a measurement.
{"formula": "La4AuSe3", "space_group": "P2/c", "property": "plasma frequency and Fermi velocity", "method": {"name": "r²SCAN+rVV10", "program": "The DFT code and BoltzTraP2 26.3.1", "known_error": "In our tests on 28 metals, its plasma frequencies missed the measured ones by 13% in the median and were mostly too high, most of all in the magnets Fe and FeSn, at 1.7 and 2.6 times the measured."}, "notes": ["BoltzTraP2 interpolated the bands from 981 irreducible k-points. The sums over the Fermi surface are at 300 K, without spin–orbit coupling. The plasma frequency is Drude's, unscreened. All electrons are taken to have one mean free path λ, which isn't calculated. Correlations that make electrons heavier are left out."], "structure": {"cell": {"a": 7.549, "b": 8.663, "c": 7.438, "beta": 109.41}, "sites": [["La", "4g", 0.2482, 0.1251, 0.001], ["La", "4g", 0.252, 0.3742, 0.5015], ["Au", "2e", 0, 0.6242, 0.25], ["Se", "2e", 0, 0.1243, 0.25], ["Se", "2f", 0.5, 0.3726, 0.25], ["Se", "2f", 0.5, 0.8792, 0.25]], "relaxed_in": "r²SCAN+rVV10", "starting_structure": "a calculated one from the Alexandria database"}, "values": {"plasma_frequency_eV": 1.92, "rms_fermi_velocity_1e5_m_per_s": 2.32, "resistivity_times_mean_free_path_1e-16_ohm_m2": 33.1, "lowest_plasma_frequency_eV": 1.55, "highest_plasma_frequency_eV": 2.28, "resistivity_times_mean_free_path_along_best_axis_1e-16_ohm_m2": 24.5, "resistivity_times_mean_free_path_along_worst_axis_1e-16_ohm_m2": 48.7}, "ground_state": {"method": "r²SCAN+rVV10", "program": "dft", "energy_above_hull_meV_per_atom": 33, "magnetic_order": "none"}, "notes_on_the_results": {"notes": ["The plasma frequency is 2.28 eV at 9° from a, 1.85 at 9° from the normal to the ab plane and 1.55 along b, with a root mean square of 1.92. On their own k-mesh, these sums have 0.75 states per eV and atom at the Fermi level.", "The resistivity times λ is 24.5 × 10⁻¹⁶ Ω m² along a, 34.3 normal to the ab plane and 48.7 along b, with a harmonic mean of 33.1."]}, "run_times": {"this_property": ["r²SCAN+rVV10 single point with band energies, 7 runs (16 atoms, 120 k-points): from 31 s (bands at 62 k-points) to 2.5 min (bands at 981 k-points) on 16 vCPUs, summing to 8.7 min.", "BoltzTraP2, band interpolation and Boltzmann transport, 4 runs (16 atoms, 8 bands): from 2 s (389 irreducible k-points) to 6 s (981 irreducible k-points) on 4 vCPUs (AMD EPYC), summing to 14 s.", "Together these used 2.3 vCPU-hours."]}}